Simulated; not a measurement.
{"film": "amorphous In–Ge oxide (In:Ge = 5:1)", "defect": "one H in an oxygen vacancy", "series": "Single H atoms in oxygen vacancies in amorphous In–Ge oxide (In:Ge = 5:1), from site to site", "method": "Plane-wave PAW DFT in our DFT code, at the one k-point (¼, ¼, ¼) and at the film's own fixed lattice. r²SCAN found the structures, with the middle of a smooth cutoff at 330 eV in the searches and then at 540 eV. HSE06, DD-PBE0 and HISS are single points at those structures, at 510 eV. DD-PBE0 has 1/ε∞ = 0.26 of exact exchange, by the film's calculated ε∞, and HISS is a double range-separated hybrid. An even number of electrons was relaxed without spin, and then tested for a lower magnetic state in r²SCAN, but in the hybrids only at saddles with a narrow gap. \"HSE06, relaxed\" is no single point, but has each structure converged again in HSE06. At each charge DFT relaxed starting structures about the site, and for a full shell that stayed there a learned potential proposed more. The lowest form at the site was taken, which needn't be the lowest in the cell. Where hops were searched, it then settled, step by step, into any lower minimum that it reaches with its electrons kept, either over less than 0.2 eV or, if that minimum is no hop away, by a way no higher than its lowest hop. Values are for the settled form unless they say otherwise. Only forms with the H on metal were searched, and a hydroxyl beside trapped electrons may lie lower, as one did by 1.1 eV in r²SCAN in a cell of amorphous SnO₂. Further electrons count as the defect's if a metal within 4.2 Å of the H has a good share of them, so their trap may be a new bond beside it. Some starts at −1 moved metals, an O or the H by 1 to 3 Å to make room for one, and how fast such a form arises is unknown. The learned potential followed up only the first round of those starts, and only where that gave a new or lower form. A formation energy has the Fermi level at the conduction edge, counts O from ½O₂ and H from ½H₂ at rest, and has Kumagai and Oba's correction for a charge's images. A level (q/q′) is the Fermi level at which those charges tie. Levels are counted from the same method's conduction edge in the perfect cell, with its atoms at rest, so a negative one is in the gap and a positive one in the band. That edge is at Γ, from a 2×2×2 mesh. Electrons that spread over more than a quarter of the atoms are the band's, and give no value. Atoms' shares and charges, lengths and harmonic wavenumbers are r²SCAN's. A free energy adds the ideal gas and three modes for each atom that comes or goes, and no other change in the film's vibrations or edges. To see whether the glass itself had relaxed, each full shell's form was undone, with any missing O put back in the best of up to 25 holes. A form one hop away wasn't, and may include such a gain. It's the end of one of the lowest few hops, and others may end lower. A metal counts as bonded to O and to H within 2.65 and 2.45 Å for In and 2.35 and 2.1 Å for Ge. A bond to O is broken or made if it passes that by 0.15 Å on both sides. Coordinates are in Å from the O, the vacant site, the H or the middle of two H.", "film's_making": "The film is modelled by 6 cubic and periodic cells of 155 atoms, with no surface and no hydrogen of their own. They're fully oxidised (In at +3, Ge at +4), so no cation dopes them, and they have no carriers. A learned potential cooled each from a melt, at 30 K/ps from 1,900 to 700 K, at no pressure. Its cations began mixed at random, and cells so small can't show whether they would separate. 1 more of this film's cells was dropped for beginning to crystallise. r²SCAN relaxed the cells to zero pressure, though a cube keeps a shear stress, mostly of 1 to 2 GPa, and aged them: it put a vacancy (neutral, and +2) or a proton at each O, or a hydride beside each metal atom, relaxed, undid that and relaxed again, and kept forms that were over 0.04 eV lower with no O–O or metal–metal bond. A wider search can still find lower ones. A sputtered or ALD film isn't made so, and its structure may differ.", "known_errors": "A random sample of defects was repeated, across some tens of amorphous oxides of In or Sn with various other cations. At the same structures, 34 r²SCAN levels differed in VASP by 0.03 eV, and 70 formation energies by 0.05 (root mean squares; 2 and 4% of the gap). From each method's conduction edge, 136 levels lay on average 0.53 eV higher in r²SCAN than in the RPA with G₀W₀'s edge, and 0.38 higher in HSE06 (20 and 14% of G₀W₀'s gap). DD-PBE0's and HISS's differed from the RPA's by 2 and 4% of it (root mean squares), though their gaps are 19 and 23% wider. None of those was a one-electron level, or that of a hydroxyl's own search. The following tests are of the same methods in amorphous In–Ga–Zn oxides, and not in this film. At 34 sites r²SCAN's search was repeated with twice the effort and another seed. Of their 60 forms, 49 kept their energy within 0.05 eV. Seven came out lower, by up to 0.4 eV (about 30% of r²SCAN's gap), and four higher, by up to 0.75. Forms in five compositions were relaxed again in cells eight times as large, in r²SCAN at the lower cutoff and with no new search. Some bare vacancies then gave their electrons to the band, and fell by 0.4 to 1.5 eV (30% of r²SCAN's gap or more), so the small cell can hold forms that a film wouldn't. They were all three neutral ones whose filled level lay within 0.3 eV of the conduction edge, three of 13 from there to 0.7, and seven of nine at +1 within 0.6, but none of 13 deeper forms. With electrons kept at the defect, 39 levels moved by 0.05 eV (root mean square; 4% of that gap), and 81 formation energies by 0.06, but 20 others, in which more than five atoms move over 0.5 Å, by 0.18 (15%). Those tests were made before starts that rearrange the film were added at −1. With about twice the starts, that form's energy then stayed within 0.05 eV at 11 of 16 sites, fell at two, by up to 0.7 eV (about half of r²SCAN's gap), and rose at three, by up to 0.5. In cells eight times as large, 20 forms with two electrons trapped beside one H were relaxed again too. Five of the nine whose filled level lay over r²SCAN's conduction edge or within 0.3 eV of it gave them to the band, but none of 11 deeper ones. With their electrons kept, their levels moved by 0.05 eV (root mean square; 3% of r²SCAN's gap).", "lab_check": "Nothing that this method gives for defects in this film has been checked against measurements. Against six measured amorphous oxides with Sn or Mg, HSE06's gaps were on average 31% too narrow, and HISS's and DD-PBE0's 12 and 15% off (root mean squares). What follows is of the same method in oxides of In, Ga and Zn alone. We found no measured thermodynamic level or formation energy of this defect in an amorphous film, so those and their trends with composition are unchecked. In crystalline ZnO, r²SCAN makes H on an O site a shallow donor, as is observed. Five of hydrogen's harmonic wavenumbers in crystalline ZnO and In₂O₃ were 5.3% from measured ones in r²SCAN (root mean square, with the stretches' anharmonicity taken out), which just misses our bar of 5%. This defect's two were 8% low and 5% high. HSE06's gap of amorphous InGaZnO₄ is 21% under measured ones, and DD-PBE0's and HISS's are 8 to 9% over.", "cell": {"atoms": "In50 Ge10 O95", "side_Å": 12.72, "film's_density_g/cm³": 6.45}, "site": "cell 2, site 79 (In4), an O that was chosen at random, apart from its cell's others", "that_O_in_the_perfect_film": {"its_metals_(and_how_many_O_each_has)": "In at 2.10 Å (5 O), In at 2.15 Å (6 O), In at 2.21 Å (6 O), In at 2.29 Å (6 O)", "Bader_charge_e": -1.29, "electron's_potential_energy_over_the_mean_at_O_eV": 0.12, "atoms_within_3.5_Å_xyz": "O 0.00 0.00 0.00; In -1.86 -0.71 -0.68; In 0.83 1.58 1.19; In 0.73 -1.92 0.79; In 1.56 -0.26 -1.66; O -0.14 -1.56 -2.02; O 1.58 -0.10 2.28; O 2.52 1.15 -0.32; O -1.62 -2.51 0.36; O 2.40 -1.79 -0.45; O -0.85 1.51 2.56; O -3.21 0.29 0.49; O 1.27 1.43 -2.79; O -0.09 -2.17 2.65"}, "cell's_gap_eV": {"r²SCAN": 1.2, "HSE06": 2.17, "DD-PBE0": 2.95, "HISS": 3.1, "HSE06, relaxed": 2.23}, "calculated_static_permittivity_in_the_correction": 15.0, "charges": [{"charge": "+1", "starting_structures": "28", "hydrogen_is": "H on metal", "hydrogen": [{"nearest_O_Å": 2.597, "its_metals": "In at 1.90 Å (4 O), In at 2.20 Å (5 O)", "Bader_charge_e": -0.48}], "from_the_chosen_site_Å": 0.43, "film's_change": {"furthest_move": "In by 0.60 Å", "move_over_0.5_Å": "1 In", "bonds_broken": "2 In–O", "bonds_made": "2 In–O"}, "atoms_within_3.5_Å_xyz": "H 0.00 0.00 0.00; In -1.50 -1.01 -0.55; In 1.18 1.34 1.29; O 0.21 -1.81 -1.85; In 1.97 -0.62 -1.72; O 2.69 0.79 -0.28; O -0.49 1.17 2.58; O 1.87 -0.48 2.22; O -2.92 -0.01 0.57; In 1.55 -2.41 1.08; O -1.60 -2.88 0.32; O 1.58 1.08 -2.78", "H's_wavenumbers_cm⁻¹": [1273, 753, 485], "formation_energy_eV": {"r²SCAN": 2.94, "HSE06": 2.89, "DD-PBE0": 3.24, "HISS": 3.53, "HSE06, relaxed": 2.91}, "of_which_the_images'_correction_in_r²SCAN_eV": 0.07, "a_lower_form_one_hop_away": {"hop": "from H on metal to a hydroxyl", "barrier_in_r²SCAN_eV": 1.39, "formation_energy_eV": {"r²SCAN": 2.28, "HSE06": 2.13, "DD-PBE0": 2.5, "HISS": 2.91, "HSE06, relaxed": 2.16}}, "to_add_for_a_free_energy_eV": {"for its O, against 0.2 bar of O₂": {"100 °C": -0.39}, "for its H, against 0.05 bar of H₂": {"100 °C": 0.27, "250 °C": 0.38}, "note": "Those two gases can't be in equilibrium together. In H₂, water sets a far lower potential for O, which wasn't calculated."}}, {"charge": "0", "starting_structures": "8, of which 7 gave electrons to the conduction band", "hydrogen_is": "H on metal", "hydrogen": [{"nearest_O_Å": 2.477, "its_metals": "In at 2.02 Å (5 O), In at 2.15 Å (4 O)", "Bader_charge_e": -0.51}], "trapped_electrons": {"of_the_highest_filled_level": "In with 3 O has 29% (and gains 0.58 e), In with 4 O has 7% (and gains 0.17 e)", "closest_of_those_metals": "In–In at 3.26 Å, against 5.38 in the perfect film"}, "from_the_chosen_site_Å": 0.43, "film's_change": {"furthest_move": "In by 2.32 Å", "move_over_0.5_Å": "3 In, 2 O and 1 Ge", "bonds_broken": "6 In–O", "bonds_made": "1 In–O"}, "trapped_electrons'_Kohn–Sham_level_eV": {"r²SCAN": -0.26, "HSE06": -0.79, "DD-PBE0": -1.53, "HISS": -1.42}, "formation_energy_eV": {"r²SCAN": 6.02, "HSE06": 5.84, "DD-PBE0": 5.87, "HISS": 6.23}}, {"charge": "−1", "starting_structures": "72, of which 49 gave electrons to the conduction band, 2 went to another place or bonding and 1 trapped their charge elsewhere in the film", "hydrogen_is": "H on metal", "hydrogen": [{"nearest_O_Å": 2.32, "its_metals": "In at 1.81 Å (5 O), In at 2.08 Å (5 O), In at 2.26 Å (4 O)", "Bader_charge_e": -0.5}], "trapped_electrons": {"of_the_highest_filled_level": "In with 3 O has 24% (and gains 0.85 e), In with 4 O has 9% (and gains 0.32 e)", "closest_of_those_metals": "In–In at 2.94 Å, against 4.00 in the perfect film"}, "from_the_chosen_site_Å": 0.86, "film's_change": {"furthest_move": "In by 1.42 Å", "move_over_0.5_Å": "2 In", "bonds_broken": "4 In–O", "bonds_made": "3 In–O"}, "atoms_within_3.5_Å_xyz": "H 0.00 0.00 0.00; In 0.79 -1.31 0.96; In 1.23 0.30 -1.65; In -2.14 0.10 -0.69; O -0.59 -0.77 -2.11; O 1.16 0.56 2.21; O 2.19 -1.35 -0.63; In -0.91 2.48 0.52; O 2.27 1.69 -0.49; O -2.33 -1.79 0.19; O -0.56 -1.48 2.55; O 0.23 -3.21 0.21; O 0.78 2.02 -2.73", "H's_wavenumbers_cm⁻¹": [1539, 927, 722], "trapped_electrons'_Kohn–Sham_level_eV": {"r²SCAN": 0.21, "HSE06": -0.28, "DD-PBE0": -0.99, "HISS": -0.76, "HSE06, relaxed": -0.4}, "formation_energy_eV": {"r²SCAN": 5.6, "HSE06": 5.18, "DD-PBE0": 4.88, "HISS": 5.22, "HSE06, relaxed": 5.14}, "of_which_the_images'_correction_in_r²SCAN_eV": 0.09, "to_add_for_a_free_energy_eV": {"for its O, against 0.2 bar of O₂": {"100 °C": -0.39}, "for its H, against 0.05 bar of H₂": {"100 °C": 0.31}, "note": "Those two gases can't be in equilibrium together. In H₂, water sets a far lower potential for O, which wasn't calculated."}}], "level_(+1/−1)_from_the_conduction_edge_eV": {"r²SCAN": 1.33, "HSE06": 1.15, "DD-PBE0": 0.82, "HISS": 0.84, "HSE06, relaxed": 1.11}, "that_level_with_the_lower_forms_one_hop_away_eV": {"r²SCAN": 1.66, "HSE06": 1.52, "DD-PBE0": 1.19, "HISS": 1.15, "HSE06, relaxed": 1.49}, "stable_charge_at_the_conduction_edge,_before_any_hop": {"r²SCAN": "+1", "HSE06": "+1", "DD-PBE0": "+1", "HISS": "+1", "HSE06, relaxed": "+1"}, "those_methods_agree_on_it": true, "formation_energy_of_this_site's_vacancy_with_no_H,_before_any_settling_elsewhere,_by_charge_eV": {"+2": {"r²SCAN": 2.74, "HSE06": 2.87, "DD-PBE0": 3.57, "HISS": 4.04, "HSE06, relaxed": 2.92}, "0": {"r²SCAN": 3.69, "HSE06": 3.42, "DD-PBE0": 3.46, "HISS": 3.88, "HSE06, relaxed": 3.4}}, "energy_of_filling_it_from_H₂,_for_each_H,_with_electrons_at_the_conduction_edge_eV": {"from charge 0 to +1": {"r²SCAN": -0.75, "HSE06": -0.54, "DD-PBE0": -0.22, "HISS": -0.35, "HSE06, relaxed": -0.49}, "from charge +2 to +1": {"r²SCAN": 0.2, "HSE06": 0.02, "DD-PBE0": -0.33, "HISS": -0.51, "HSE06, relaxed": -0.01}}, "notes": ["At charge 0, in relaxed HSE06, the electrons lie in the conduction band, so there is no value.", "At charge 0, in r²SCAN, the highest filled level lies over the conduction edge or within 0.6 eV of it, so in a larger cell the band may take its electrons.", "At charge 0, the program warns of gap_may_close in relaxed HSE06.", "At charge 0, relaxing in HSE06 led to another structure, with a move of 2.3 Å, so that has no value.", "At charge −1, in r²SCAN and HSE06, the highest filled level lies over the conduction edge or within 0.3 eV of it, so in a larger cell the band may take its electrons.", "At charge −1, a start whose charge was trapped further off, and so doesn't count as this defect's, lay 0.5 eV lower in the search."], "note_on_the_runs": "A run of rough relaxations has up to four, with the time of all and the steps of the longest.", "run_times": ["rough r²SCAN relaxations of a search, in our DFT code, 38 runs (155 atoms): 75 to 1,955 s each on 4 vCPUs (AMD EPYC, Intel Xeon).", "relaxations with a learned potential, and not DFT, 2 runs (155 atoms): 6 to 7 s each on one shared H100.", "r²SCAN relaxation and single point, in our DFT code, 5 runs (155 atoms): 166 to 439 s each on 8 vCPUs (AMD EPYC, Intel Xeon).", "single points in HSE06, DD-PBE0, HISS, with the search for lower states, in our DFT code, 4 runs (155 atoms): 39 to 154 s each on one H100.", "HSE06 relaxation and single point, in our DFT code, 4 runs (155 atoms): 22 to 56 s each on one H100.", "r²SCAN force constants by finite differences, in our DFT code, 3 runs (155 atoms): 176 to 430 s each on 8 vCPUs (AMD EPYC, Intel Xeon).", "the molecule O₂ in each method, in our DFT code (2 atoms): 46 s on one H200.", "the molecule H₂ in each method, in our DFT code (2 atoms): 46 s on one H200.", "single points in r²SCAN, HSE06, DD-PBE0, HISS, with the search for lower states, in our DFT code (155 atoms): 118 s on one H100.", "single points in HSE06, with the search for lower states, in our DFT code (155 atoms): 48 s on one H100."]}